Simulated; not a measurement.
{"formula": "Cu6SnWSe8", "space_group": "F-43m", "property": "spin–orbit splittings at the band edges", "method": {"name": "r²SCAN with spin–orbit coupling", "program": "dft", "known_error": "In our tests on 11 semiconductors with no atom heavier than tellurium, r²SCAN's split-off energies were typically 5% under the measured ones (in Carrier and Wei, arXiv:cond-mat/0403409), while its gaps are usually too narrow, and its spin splittings have had only one test against measurement (Sakano et al., arXiv:1205.3005)."}, "notes": ["The bands, and so the gap, were made self-consistent with spin–orbit coupling, with no atom moved.", "The remaining notes are on the crystal's structure and ground state.", "The ground state's band edges weren't searched for again with spin–orbit coupling, so its gap with that may be too wide. The ground state's two gaps alone don't show whether spin–orbit coupling has inverted the bands.", "r²SCAN puts Cu's and Ag's filled d levels too high, so such a compound's gap is typically 0.6 to 1.1 eV too narrow, and can close."], "values": {"r²SCAN_gap_without_the_coupling_eV": 0.38, "r²SCAN_gap_with_the_coupling_eV": 0.35, "valence_top_at": "Γ", "conduction_bottom_at": "Γ", "valence_spin_splitting_meV": 0, "conduction_spin_splitting_meV": 0, "conduction_spin_splitting_coefficient_α_eV_Å": "under 0.05"}, "structure": {"cell": {"a": 11.293}, "sites": [["Cu", "24f", 0.2468, 0, 0], ["Sn", "4c", 0.25, 0.25, 0.25], ["W", "4a", 0, 0, 0], ["Se", "16e", 0.3816, 0.3816, 0.3816], ["Se", "16e", 0.8775, 0.8775, 0.8775]], "relaxed_in": "r²SCAN", "starting_structure": "a calculated one from the Open Quantum Materials Database"}, "ground_state": {"method": "r²SCAN", "program": "dft", "energy_above_hull_meV_per_atom": 0, "magnetic_order": "none"}, "notes_on_the_results": {"notes": ["Without the coupling, the valence edge at Γ is a threefold level. With it, the second pair of levels there lies under 1 meV lower than the first, and the third 99 meV lower. The closest fit to one threefold level has a split-off energy of 99 meV. That doesn't count as a value, since without the coupling another level lies only 203 meV beyond it, and may be among those pairs.", "Without the coupling, the conduction edge isn't a threefold level that lies clear of the other bands, so it gets no split-off energy.", "Spins at the valence edge: the band's two branches lie within 1 meV of each other. At Γ the level is fourfold, or nearly, so no one linear coefficient describes it.", "Spins at the conduction edge: the band's two branches lie within 1 meV of each other. Near Γ they have no splitting that is linear in k, or one with a coefficient under 0.05 eV Å."]}, "run_times": {"this_property": ["r²SCAN+SOC single point with band energies (16 atoms, 4×4×4 k-mesh, with a search for the band edges over many further k-points): 48 s on 16 vCPUs (AMD EPYC)."]}}